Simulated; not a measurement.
{"formula": "Tl3Nd2DyTe6", "space_group": "C2/m", "property": "orbital make-up of the electronic states", "method": {"name": "r²SCAN+rVV10, with Löwdin's projections of the states", "program": "our DFT code", "known_error": "In our tests on 61 crystals, our DFT code and VASP agreed within 0.05 eV on a centre and 1 point on a share nine times in ten, but another choice of orbitals often changes a share by 10 to 60% of itself, and typically moves a centre by 0.1 eV, or by 0.3 for an early metal's d and 0.7 for a metal's p."}, "notes": ["Our DFT code projects the states on free atoms' orbitals, made orthogonal by Löwdin's method, and our own script averages over energy, so counts and shares are approximate.", "A shell's centre is the mean energy of the middle 80% of its filled states, over all its element's atoms, and its marks are the means around their 10% and 90% points. Its count includes its share of the bonds, so a formally empty shell has one too.", "Energies are from the valence-band top, and states are counted down to −17 eV. A shell may have gaps between its marks, so its centre is a mean and needn't be a level. Weight in a distant band can pull a mark far out, and the centre too.", "The shares of the highest filled and the lowest empty state are means over any states that are degenerate with them. Those within 0.3 eV can differ, since a flatter band nearby can outweigh that state.", "The rest of the states lies in shells that aren't named, such as most elements' outer s, or in no orbital, as between the atoms. Most metals' empty p shells aren't projected on, so their neighbours' counts and shares take in part of that weight.", "The d shells of Nd and Dy are wide enough to take in part of the neighbours' states, so their weight in the filled states can be too high.", "These states are calculated without spin–orbit coupling, which would split Te 5p and Tl 6p.", "The remaining notes are on the crystal's structure and ground state.", "Nd and Dy are calculated as trivalent, with their 4f electrons held in the core, so those moments and levels are left out. Their PAW files are pslibrary's, regenerated with an added f projector that was set by agreement with VASP.", "Without spin–orbit coupling, a narrow gap in r²SCAN+rVV10 of a compound of Sb, Te, Hg or Tl can be too wide as well as too narrow.", "With spin–orbit coupling a gap in r²SCAN+rVV10 is usually too narrow, so it needn't be nearer the real one than the gap without.", "The ground state's values with spin–orbit coupling are our DFT code's without it, plus the changes that VASP finds in r²SCAN, since our DFT code can't add it with our PAW files that hold 4f electrons in the core."], "caution": "The crystal's structure or ground state is in some doubt; see the notes after the results.", "values": {"filled_shells": {"Tl 6s": {"electrons_per_atom": 1.9, "centre_eV": -5.34, "lower_mark_eV": -6.4, "upper_mark_eV": -1.7}, "Tl 6p": {"electrons_per_atom": 1.0, "centre_eV": null, "lower_mark_eV": null, "upper_mark_eV": -2.1}, "Nd 5d": {"electrons_per_atom": 1.9, "centre_eV": null, "lower_mark_eV": null, "upper_mark_eV": -1.7}, "Dy 5d": {"electrons_per_atom": 1.9, "centre_eV": null, "lower_mark_eV": null, "upper_mark_eV": -1.7}, "Te 5s": {"electrons_per_atom": 1.7, "centre_eV": -11.14, "lower_mark_eV": -11.8, "upper_mark_eV": -10.0}, "Te 5p": {"electrons_per_atom": 4.5, "centre_eV": -2.61, "lower_mark_eV": -4.4, "upper_mark_eV": -1.5}}, "shares_within_0.3_eV_of_the_valence_band_top_percent": {"Te 5p": 72, "Tl 6s": 22, "Tl 6p": 2, "Nd 5d": 1, "Te 5s": 1, "Dy 5d": 1, "the rest": 1}, "shares_within_0.3_eV_of_the_conduction_band_bottom_percent": {"Nd 5d": 60, "Dy 5d": 20, "Te 5p": 9, "Tl 6p": 1, "Te 5s": 1, "the rest": 8}, "shares_of_the_highest_filled_state_percent": {"Te 5p": 75, "Tl 6s": 23, "Te 5s": 1, "the rest": 1}, "shares_of_the_lowest_empty_state_percent": {"Nd 5d": 58, "Dy 5d": 21, "Te 5p": 9, "Te 5s": 1, "the rest": 9}}, "structure": {"cell": {"a": 7.772, "b": 13.459, "c": 8.483, "beta": 107.78}, "sites": [["Tl", "2a", 0, 0, 0], ["Tl", "4g", 0, 0.3306, 0], ["Nd", "4h", 0, 0.1662, 0.5], ["Dy", "2d", 0, 0.5, 0.5], ["Te", "4i", 0.2489, 0, 0.7224], ["Te", "8j", 0.2359, 0.3373, 0.7198]], "relaxed_in": "r²SCAN+rVV10", "starting_structure": "a calculated one from the Alexandria database"}, "ground_state": {"method": "r²SCAN+rVV10", "program": "our DFT code", "energy_above_hull_meV_per_atom": 2, "magnetic_order_without_4f_moments": "none"}, "notes_on_the_results": {"notes": ["Part of Tl 6p lies far down, among the s bands, which pull its lower mark down to −11.2 eV, and can pull its centre too, which comes out at −4.56 eV, so neither is given as a value.", "Part of Nd 5d lies far down, among the s bands, which pull its lower mark down to −9.1 eV, and can pull its centre too, which comes out at −3.11 eV, so neither is given as a value.", "Part of Dy 5d lies far down, among the s bands, which pull its lower mark down to −9.6 eV, and can pull its centre too, which comes out at −3.20 eV, so neither is given as a value.", "The remaining notes are on the crystal's structure and ground state.", "The ground state's band edges weren't searched for again with spin–orbit coupling, so its gap with that may be too wide."]}, "run_times": {"this_property": ["Our DFT code, r²SCAN+rVV10 single point with density of states (12 atoms, 100 k-points, 567-point k-mesh for the density of states): 85 s on 16 vCPUs (Intel Xeon)."]}}